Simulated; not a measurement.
{"subject": "Segregation of Ru in place of Si to the (103)[010] symmetric tilt boundary of WSi2 (C11b)", "series": ["Guests in place of Si at the (103)[010] symmetric tilt boundary of WSi2 (C11b), in which the guest changes", "Ru in place of Si at the grain boundaries of WSi2 (C11b), in which the boundary changes"], "method": "Plane-wave PAW r²SCAN, at a cutoff of 450 eV, with no spin–orbit coupling, zero-point energy or entropy. The periodic cell has 210 sites and one guest for every 1.00 nm² of the boundary, 10.1 Å from its images. Its size is fixed, and its second boundary, whose atoms are held, is 14.2 Å away. The learned potential PET-MAD proposed forms at the boundary from 36 starts. r²SCAN relaxed 6 of those forms, mostly the likeliest to be lowest. The perfect crystal, in a cell of 81 sites, was searched likewise. Throughout, the perfect crystal included, the guest replaces one Si atom. It may prefer another sort of site, which isn't compared here. A guest beside a vacancy wasn't tried, and a large one may lie lower there. Relaxations ran to 0.015 eV/Å, looser than the program's default, on 4 k-points with a Gaussian smearing of 0.25 eV. Each energy is a single point on 19 k-points, at a smearing of 0.15 eV, with a search for lower electronic states, extrapolated to no smearing. In those the program solves a few k-points and interpolates to the rest, which isn't its default, and the search's trials take a coarser mesh. The other cells' meshes are about as dense. The other methods are such single points on r²SCAN's lowest structures, scaled to their own volume of WSi2: PBEsol (360 eV, lengths × 0.9988) and RPBE (360 eV, lengths × 1.011). Neighbours are an element's atoms up to 1.25 times as far as its nearest. A segregation energy is a form's energy less that of the guest's lowest form in the perfect crystal, so a negative one means that the boundary binds it. The perfect crystal's lowest form was also relaxed in r²SCAN in a cell of 432 sites. That changes its lowest energy by -0.05 eV in r²SCAN, -0.03 eV in PBEsol and -0.04 eV in RPBE, and the segregation energies count from there. Whether the guest would dissolve or precipitate isn't tested.", "known_errors": "In our tests on 6 cases in conducting compounds, twice the area moved the lowest segregation energy by 0.03 eV on average (3% of the mean size, and at most 0.05 eV), and the change in the work of separation by 0.02 eV on average (2% of the mean size, and at most 0.03 eV). Harder searches on other potentials found a form over 0.05 eV lower, in the bulk or at the boundary, in 1 of 20 random cases, and on the faces in 1 of 20. The wider cells were of NiAl, RuAl and TiN, the searches were in those, ZrN and TaN, and neither had a silicide or an antisite. In MoSi2 and WSi2 a defect's energy can converge slowly with the cell's size. So a weak binding's sign may differ at a lower coverage. ", "lab_check": "Too few measurements could be compared to pass or fail our segregation energies in conducting compounds. Against the only one, a loosely measured free energy in NiAl, r²SCAN bound the guest too strongly, by 438% of the measured size.", "clean_boundary": {"method": "r²SCAN", "crystal": "C11b", "disorientation_deg": 78.16, "energy_J_m2": 0.89, "excess_volume_A": 0.03, "work_of_separation_J_m2": 4.23, "roomiest_hole_radius_A": 1.75, "roomiest_hole_radius_in_the_bulk_A": 1.74, "repeat_in_coincidence_cells": 1, "found_by": "A search of 1,704 trials on interatomic potentials, ranked by the learned PET-MAD, varied the grains' slide, the boundary's number of atoms and its repeat, at the crystal's composition. r²SCAN relaxed the lowest candidates, and this is the lowest of those that ended soundly, or the simplest that ties with it."}, "in_the_perfect_crystal": [{"form": "in place of Si", "r²SCAN": {"site_without_the_guest": {"neighbours": "9 Si at a mean 2.88 Å and 5 W at a mean 2.61 Å", "Voronoi_volume_A3": 13.4}, "guest_to_neighbours_A": {"W": [2.51, 2.72, 2.72, 2.73, 2.73], "Si": [2.53, 2.53, 2.53, 2.53, 2.67]}, "guest_Voronoi_volume_A3": 13.4, "largest_move_of_the_host_A": 0.07, "guest_Bader_charge_e": -0.52}}], "at_the_boundary": [{"form": "in place of Si, on the plane", "such_places_per_nm2": 5.02, "r²SCAN": {"site_without_the_guest": {"neighbours": "6 Si at a mean 2.82 Å and 6 W at a mean 2.62 Å", "Voronoi_volume_A3": 13.5}, "guest_off_that_site_A": 1.14, "guest_to_neighbours_A": {"Si": [2.19, 2.19, 2.48, 2.48], "W": [2.76, 2.76, 2.76, 2.76, 3.05]}, "guest_Voronoi_volume_A3": 14.1, "largest_move_of_the_host_A": 0.33, "guest_Bader_charge_e": -1.4, "segregation_energy_eV": -2.13}}, {"form": "in place of Si, on the plane", "such_places_per_nm2": 5.02, "r²SCAN": {"site_without_the_guest": {"neighbours": "4 W at a mean 2.62 Å and 10 Si at a mean 2.86 Å", "Voronoi_volume_A3": 13.6}, "guest_to_neighbours_A": {"Si": [2.48, 2.48, 2.59, 2.59, 2.6, 2.6], "W": [2.61, 2.61, 2.8, 2.81]}, "guest_Voronoi_volume_A3": 13.4, "largest_move_of_the_host_A": 0.11, "guest_Bader_charge_e": -0.66, "segregation_energy_eV": -1.77}}, {"form": "in place of Si, 2.0 Å from the plane", "such_places_per_nm2": 10.05, "r²SCAN": {"site_without_the_guest": {"neighbours": "9 Si at a mean 2.89 Å and 5 W at a mean 2.62 Å", "Voronoi_volume_A3": 13.5}, "guest_off_that_site_A": 0.44, "guest_to_neighbours_A": {"Si": [2.37, 2.37, 2.63, 2.65, 2.74, 2.74], "W": [2.56, 2.56, 2.78, 2.94, 2.94]}, "guest_Voronoi_volume_A3": 13.4, "largest_move_of_the_host_A": 0.18, "guest_Bader_charge_e": -0.79, "segregation_energy_eV": -1.33}}, {"form": "in place of Si, 2.0 Å from the plane", "such_places_per_nm2": 10.05, "r²SCAN": {"site_without_the_guest": {"neighbours": "9 Si at a mean 2.88 Å and 5 W at a mean 2.61 Å", "Voronoi_volume_A3": 13.5}, "guest_to_neighbours_A": {"Si": [2.54, 2.54, 2.56, 2.56, 2.56, 3.15], "W": [2.64, 2.67, 2.67, 2.73, 2.73]}, "guest_Voronoi_volume_A3": 13.4, "largest_move_of_the_host_A": 0.09, "guest_Bader_charge_e": -0.55, "segregation_energy_eV": -0.47}}], "lowest_form": {"segregation_energy_eV": {"r²SCAN": -2.13, "PBEsol": -1.78, "RPBE": -1.76}, "agreement": "The methods agree on the sign. In r²SCAN, PBEsol and RPBE the boundary binds the guest. They span 0.37 eV, or 17% of the largest."}, "cohesion": {"method": "The cell is parted at the weakest cut that was found for the clean boundary (others may be as weak) by 13 Å of vacuum, with a dipole correction, and relaxed. The change in the work of separation is the guest's energy on the faces less that in its lowest form at the boundary (Rice and Wang's measure), so a positive one strengthens it and a negative one embrittles it. This is ideal brittle parting, with no plasticity, and it matters only as far as the guest gathers there. r²SCAN relaxed 3 of the potential's forms on the faces.", "lab_check": "Too few measurements could be compared to pass or fail our changes to cohesion in conducting compounds. r²SCAN had the right sign for 0 of 2 guests that mechanical tests find to strengthen NiAl's boundaries, or for 2 of 2 with the guest left where the cut finds it. No other compound was checked.", "with_the_guest_in_its_lowest_form_on_or_just_under_either_face": {"form": "in place of Si, 0.2 Å beyond the outermost plane of a face that ends in Si and W", "r²SCAN": {"site_without_the_guest": {"neighbours": "4 W at a mean 2.62 Å and 5 Si at a mean 2.90 Å"}, "guest_off_that_site_A": 0.74, "guest_to_neighbours_A": {"Si": [2.34, 2.34, 2.8], "W": [2.81, 2.81, 3.04, 3.04, 3.34]}, "largest_move_of_the_host_A": 0.29, "guest_Bader_charge_e": -0.58, "change_in_work_function_eV": -0.1, "segregation_energy_eV": -2.49}, "change_in_work_of_separation_eV_per_guest": {"r²SCAN": -0.35, "PBEsol": -0.32, "RPBE": -0.34}, "at_this_coverage": {"r²SCAN": {"J_m2": -0.06, "percent_of_the_clean_work": -1.3}}, "agreement": "The methods agree on the sign. In r²SCAN, PBEsol and RPBE it lowers the work of separation of the boundary. They span 0.03 eV, or 9% of the largest."}, "with_the_guest_left_where_that_cut_finds_it": "the same form"}, "structure": {"about": "The lowest form at the boundary, relaxed in r²SCAN, in Å, from the guest outwards. The boundary is normal to z.", "cell": [[8.029, -6.199, 0.0], [8.029, 6.199, 0.0], [0.0, 0.0, 28.349]], "atoms": "Ru 0.00 0.00 0.00; Si 1.93 1.04 0.00; Si -1.93 1.04 0.00; Si 0.00 1.40 2.06; Si 0.00 1.40 -2.06; W -1.67 -0.66 -2.09; W 1.67 -0.66 2.09; W -1.67 -0.66 2.09; W 1.67 -0.66 -2.09; W 0.00 3.05 0.00; Si 0.00 -2.64 -1.95; Si 0.00 -2.64 1.95; Si -3.21 -1.13 0.00; Si 3.21 -1.13 0.00; W -1.61 -3.14 0.00; W 1.61 -3.14 0.00; Si 0.00 -0.25 -4.05; Si 0.00 -0.25 4.05; Si 3.25 1.41 -2.07; Si 3.25 1.41 2.07; Si -3.26 1.41 -2.07; Si -3.26 1.41 2.07; Si 1.60 3.47 -2.03; Si 1.60 3.47 2.03; Si -1.60 3.47 2.03; Si -1.60 3.47 -2.03; W 3.24 3.08 0.00; W -3.24 3.08 0.00; Si -3.19 -2.71 2.04; Si -3.19 -2.71 -2.04; Si 3.19 -2.71 2.04; Si 3.19 -2.71 -2.04; W -1.60 1.83 -4.06; W 1.60 1.83 4.06; W 1.60 1.83 -4.06; W -1.60 1.83 4.06; Si 1.61 -2.31 4.07; Si 1.61 -2.31 -4.07; Si -1.61 -2.31 -4.07; Si -1.61 -2.31 4.07; Si -4.87 1.02 0.00; Si 4.87 1.02 0.00; Si 0.00 -5.17 0.00; Si -3.22 -0.23 4.06; Si -3.22 -0.23 -4.06; Si 3.22 -0.23 4.06; Si 3.22 -0.23 -4.06; W -4.84 -0.65 2.05; W -4.84 -0.65 -2.05; W 4.84 -0.65 2.05; W 4.84 -0.65 -2.05; Si -1.59 -4.78 -2.03; Si 1.59 -4.78 -2.03; Si 1.59 -4.78 2.03; Si -1.59 -4.78 2.03; Si 0.00 3.89 -4.06; Si 0.00 3.89 4.06; W 0.00 5.54 -2.04; W 0.00 5.54 2.04; W 0.00 -4.36 4.05; W 0.00 -4.36 -4.05; Si -1.61 0.18 -6.09; Si 1.61 0.18 6.09; Si -1.61 0.18 6.09; Si 1.61 0.18 -6.09; W 0.00 -1.88 6.08; W 0.00 -1.88 -6.08; Si 0.00 2.26 6.07; Si 0.00 2.26 -6.07; Si 6.43 -1.14 0.00; Si -6.43 -1.14 0.00; W -4.82 1.83 4.07; W -4.82 1.83 -4.07; W 4.82 1.83 4.07; W 4.82 1.83 -4.07; Si 4.82 -2.31 4.07; Si -4.82 -2.31 -4.07; Si 4.82 -2.31 -4.07; Si -4.82 -2.31 4.07; W -3.22 -1.88 6.09; W -3.22 -1.88 -6.09; W 3.22 -1.88 6.09; W 3.22 -1.88 -6.09; Si -3.21 2.26 -6.07; Si 3.21 2.26 6.07; Si -3.21 2.26 6.07; Si 3.21 2.26 -6.07; Si 1.60 -3.94 6.07; Si -1.60 -3.94 6.07; Si 1.60 -3.94 -6.07; Si -1.60 -3.94 -6.07; Si -6.43 -0.23 4.05; Si 6.43 -0.23 4.05; Si -6.43 -0.23 -4.05; Si 6.43 -0.23 -4.05; W -1.60 4.32 -6.08; W 1.60 4.32 -6.08; W -1.60 4.32 6.08; W 1.60 4.32 6.08; Si 4.82 0.18 6.09; Si -4.82 0.18 6.09; Si 4.82 0.18 -6.09; Si -4.82 0.18 -6.09; W 0.00 0.61 8.10; W 0.00 0.61 -8.10; Si -1.61 -1.45 8.09; Si 1.61 -1.45 8.09; Si 1.61 -1.45 -8.09; Si -1.61 -1.45 -8.09; Si 0.00 -6.01 6.08; Si 0.00 -6.01 -6.08; Si 1.61 2.67 -8.11; Si 1.61 2.67 8.11; Si -1.61 2.67 8.11; Si -1.61 2.67 -8.11; W 3.21 0.61 8.10; W -3.21 0.61 8.10; W -3.21 0.61 -8.10; W 3.21 0.61 -8.10; Si 0.00 -3.53 8.11; Si 0.00 -3.53 -8.11; Si 0.00 4.75 8.09; Si 0.00 4.75 -8.09; Si 3.21 -3.53 8.11; Si -3.21 -3.53 8.11; Si 3.21 -3.53 -8.11; Si -3.21 -3.53 -8.11; Si 4.82 -1.45 8.09; Si -4.82 -1.45 8.09; Si -4.82 -1.45 -8.09; Si 4.82 -1.45 -8.09; Si 0.00 -1.04 10.13; Si 0.00 -1.04 -10.13; Si -1.61 1.05 10.11; Si 1.61 1.05 10.11; Si -1.61 1.05 -10.11; Si 1.61 1.05 -10.11; W -6.42 0.61 -8.10; W 6.42 0.61 8.10; W -6.42 0.61 8.10; W 6.42 0.61 -8.10; W 0.00 3.11 10.13; W 0.00 3.11 -10.13; Si 3.21 -1.04 10.13; Si -3.21 -1.04 10.13; Si -3.21 -1.04 -10.13; Si 3.21 -1.04 -10.13; W -1.61 -3.09 10.13; W 1.61 -3.09 10.13; W -1.61 -3.09 -10.13; W 1.61 -3.09 -10.13; W 3.21 3.11 10.13; W -3.21 3.11 10.13; W 3.21 3.11 -10.13; W -3.21 3.11 -10.13; Si -4.82 1.05 10.11; Si -4.82 1.05 -10.11; Si 4.82 1.05 10.11; Si 4.82 1.05 -10.11; Si 0.00 -5.15 10.11; Si 0.00 -5.15 -10.11; Si -6.42 -1.04 -10.13; Si 6.42 -1.04 10.13; Si -6.42 -1.04 10.13; Si 6.42 -1.04 -10.13; Si 0.00 1.45 12.15; Si 0.00 1.45 -12.15; W -1.61 -0.61 12.13; W 1.61 -0.61 12.14; W 1.61 -0.61 -12.14; W -1.61 -0.61 -12.14; Si 0.00 -2.67 12.15; Si 0.00 -2.67 -12.15; Si 3.21 1.45 12.15; Si -3.21 1.45 12.15; Si 3.21 1.45 -12.15; Si -3.21 1.45 -12.15; Si -1.61 3.53 12.15; Si 1.61 3.53 12.15; Si 1.61 3.53 -12.15; Si -1.61 3.53 -12.15; Si 3.21 -2.67 12.15; Si -3.21 -2.67 12.15; Si 3.21 -2.67 -12.15; Si -3.21 -2.67 -12.15; W 4.82 -0.61 12.13; W -4.82 -0.61 12.13; W 4.82 -0.61 -12.14; W -4.82 -0.61 -12.13; Si -1.61 -4.75 12.15; Si 1.61 -4.75 12.15; Si 1.61 -4.75 -12.15; Si -1.61 -4.75 -12.15; W 0.00 5.59 -12.14; W 0.00 5.59 12.14; Si 0.00 -0.14 14.17; W -1.61 1.88 14.17; W 1.61 1.88 14.17; Si -1.61 -2.28 14.17; Si 1.61 -2.28 14.17; Si 3.21 -0.14 14.17; Si -3.21 -0.14 14.17; Si 0.00 3.92 14.17; W 0.00 -4.32 14.17; W 4.82 1.88 14.17; W -4.82 1.88 14.17; Si 4.82 -2.28 14.17; Si -4.82 -2.28 14.17; Si -6.42 -0.14 14.17; Si 6.42 -0.14 14.17"}, "run_times": ["relaxations with the learned potential PET-MAD, which propose the guest's sites, 3 runs (81 to 210 atoms): 49 to 208 s each on 16 vCPUs (AMD EPYC, Intel Xeon).", "r²SCAN relaxation, 11 runs (81 to 210 atoms): 44 to 600 s each on 8 vCPUs (AMD EPYC, AMD EPYC 9755, Intel Xeon).", "r²SCAN single point, with a search for lower electronic states, in the DFT code, 4 runs (81 atoms): 245 to 402 s each on 8 vCPUs (AMD EPYC, Intel Xeon).", "PBEsol stresses of the perfect crystal, for its lattice, in the DFT code (3 atoms): 22 s on 16 vCPUs (AMD EPYC).", "PBEsol single point, with a search for lower electronic states, in the DFT code, 4 runs (81 atoms): 102 to 329 s each on 8 vCPUs (AMD EPYC, Intel Xeon).", "RPBE stresses of the perfect crystal, for its lattice, in the DFT code (3 atoms): 25 s on 16 vCPUs (AMD EPYC).", "RPBE single point, with a search for lower electronic states, in the DFT code, 4 runs (81 atoms): 116 to 335 s each on 8 vCPUs (AMD EPYC, Intel Xeon, Intel Xeon Platinum 8259CL).", "r²SCAN single point, with a search for lower electronic states, in the DFT code, 5 runs (210 atoms): 892 to 2,231 s each on 16 vCPUs (AMD EPYC, Intel Xeon, Intel Xeon Platinum 8488C).", "PBEsol single point, with a search for lower electronic states, in the DFT code, 6 runs (210 to 432 atoms): 22 to 33 s each on one H100.", "RPBE single point, with a search for lower electronic states, in the DFT code, 6 runs (210 to 432 atoms): 23 to 37 s each on one H100.", "r²SCAN relaxation, 3 runs (210 to 432 atoms): 13 to 22 s each on one H100.", "r²SCAN relaxation, 3 runs (210 atoms): 413 to 1,084 s each on 16 vCPUs (AMD EPYC 9755, Intel Xeon Platinum 8259CL).", "r²SCAN single point, with a search for lower electronic states, in the DFT code, 4 runs (210 to 432 atoms): 56 to 94 s each on one H100."]}